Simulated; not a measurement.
{"material": "amorphous Ti₄₇Si₃₁Nb₂₂ oxide", "nominal_atomic_percent": {"Nb": 7.07, "O": 67.85, "Si": 9.97, "Ti": 15.11}, "how_its_cells_were_made": "The learned potential PET-MAD-S 1.6 cooled 6 melts of about 100 atoms (starting temperature 3600 to 4000 K) at 79 to 87 K/ps, with its pressure corrected to DFT's, to 45% of their starting temperature, and then to 300 K in a few ps. VASP, in r²SCAN+rVV10 without spin, then relaxed each glass's atoms and volume at 0 K. Springs kept the hot anions from pairing. So fast a quench leaves more disorder than a real glass has, and the composition may really crystallise or unmix.", "cell": "Number 6 of 6. One cell's values scatter about the glass's.", "atoms_in_the_cell": {"Nb": 6, "O": 65, "Si": 10, "Ti": 15}, "structure": {"method": "A learned potential's quench, last relaxed in r²SCAN+rVV10 by our DFT code.", "cubic_cell_side_angstrom": 10.917, "positions_angstrom": {"Nb": [[6.54, 9.45, 0.81], [6.4, 4.56, 7.92], [10.92, 2.79, 3.98], [1.8, 6.08, 8.63], [6.78, 2.07, 10.49], [4.19, 10.6, 6.5]], "O": [[3.7, 1.45, 6.57], [10.32, 8.59, 8.69], [3.09, 10.3, 4.9], [5.52, 10.81, 4.55], [0.18, 1.22, 4.91], [5.18, 9.79, 1.96], [9.64, 7.42, 3.05], [1.35, 9.71, 9.81], [6.91, 0.29, 0.39], [6.85, 1.7, 3.18], [2.9, 7.56, 8.9], [1.0, 5.89, 6.93], [5.27, 8.9, 10.11], [1.74, 2.66, 3.01], [9.63, 7.93, 0.31], [2.56, 1.98, 9.0], [8.35, 6.81, 9.15], [3.42, 8.52, 3.18], [2.95, 5.77, 5.23], [1.99, 3.53, 6.35], [0.6, 10.25, 7.08], [7.09, 1.81, 5.71], [0.57, 4.6, 4.52], [3.06, 2.39, 0.67], [10.3, 9.36, 4.6], [0.65, 9.34, 2.09], [5.96, 10.72, 7.09], [6.59, 8.33, 7.72], [9.96, 3.56, 8.95], [5.7, 5.92, 9.12], [0.22, 3.4, 0.48], [7.1, 3.65, 9.53], [2.86, 4.65, 8.65], [5.43, 4.07, 3.39], [6.97, 7.49, 0.4], [10.38, 0.42, 9.11], [1.65, 6.88, 2.36], [9.95, 2.22, 2.45], [5.13, 6.93, 4.39], [7.18, 6.24, 2.63], [2.57, 0.23, 2.26], [2.81, 8.55, 0.63], [9.21, 3.21, 4.79], [7.85, 9.11, 2.17], [6.39, 5.89, 6.53], [0.39, 0.77, 0.69], [3.28, 10.9, 10.72], [7.49, 8.18, 5.02], [4.33, 8.39, 6.22], [6.09, 2.93, 1.12], [3.47, 10.1, 8.14], [4.27, 6.49, 1.72], [5.02, 1.74, 9.84], [0.5, 5.9, 9.96], [8.78, 10.09, 6.94], [7.63, 1.05, 8.84], [7.96, 3.83, 7.07], [1.48, 7.91, 4.88], [8.27, 10.79, 4.4], [9.46, 1.67, 6.87], [7.95, 9.27, 9.7], [4.98, 3.56, 7.47], [8.96, 2.04, 10.88], [9.03, 5.3, 0.73], [4.32, 1.76, 2.88]], "Si": [[6.92, 0.76, 4.49], [10.31, 2.04, 0.89], [0.25, 9.98, 8.65], [9.17, 8.11, 9.71], [2.82, 1.87, 2.18], [3.05, 7.54, 1.87], [5.7, 2.67, 2.67], [3.46, 1.52, 10.26], [8.42, 2.67, 6.07], [1.61, 4.98, 5.69]], "Ti": [[8.55, 6.87, 1.47], [6.57, 7.43, 9.42], [9.35, 1.83, 8.78], [3.24, 7.58, 4.93], [8.58, 8.96, 3.88], [0.49, 7.99, 3.31], [3.19, 2.94, 7.57], [5.51, 5.87, 2.97], [1.49, 10.24, 0.8], [10.22, 4.59, 10.43], [10.22, 10.72, 5.85], [3.44, 9.16, 9.72], [7.42, 10.16, 8.02], [4.01, 10.41, 3.34], [6.1, 7.56, 6.02]]}}, "density": {"method": "The volume that VASP's r²SCAN+rVV10 gave after the learned potential's quench.", "known_error": "It was 4% from the measured density (root mean square) in 45 oxide glasses and dense films.", "g_per_cm3": 3.31}, "thermal_conductivity": {"method": "Calculated by the harmonic theory of Allen and Feldman, in r²SCAN+rVV10 without spin, by our plane-wave PAW DFT code. That relaxed the cell's atoms again at its volume, to 0.003 eV/Å, and found its force constants by perturbation theory, at 500 eV and Γ. They were interpolated to 4×4×4 wavevectors, with the long-ranged forces of the Born charges. A mode's diffusivity sums its couplings to the others by the heat flux, and we gave that sum's delta function a Gaussian's standard deviation of 1.3 meV, which is four spacings of the lower half of the modes. The modes have Bose–Einstein statistics, and the structure is frozen at every temperature. Anharmonicity, the long free paths of sound waves, any electrons' heat and a film's interfaces are left out.", "known_error": "It usually reads low, and it failed its check on films. For about 55 bulk oxide glasses at room temperature, it gave a median 0.8 of the measured value, and 0.65 to 1.1 for eight in ten. About a quarter of those were measured as diffusivities, which we multiplied by our own heat capacities. For 19 oxide and nitride films the median was 0.8 too, but that range was 0.5 to 1.6, and it predicted the changes between one laboratory's films no better than assuming none. In–Zn and In–Ga–Zn oxides read 0.45 to 0.75, and no oxide of Hf or Zr could be checked. Other temperatures are nearly unchecked, and the cold values can be much lower still, as Si₃N₄'s was at 100 K.", "at_300_k_w_per_m_k": 0.869, "along_x_y_and_z_at_300_k_w_per_m_k": [0.823, 0.86, 0.923], "by_temperature_w_per_m_k": {"100 K": 0.428, "150 K": 0.593, "200 K": 0.712, "250 K": 0.801, "300 K": 0.869, "400 K": 0.962, "500 K": 1.02, "600 K": 1.06}}, "dielectric_response": {"method": "Perturbation theory in r²SCAN+rVV10 by our DFT code, on a shifted 2×2×2 mesh, with the ions' part from the harmonic modes at Γ. One soft mode can dominate that part in a cell.", "known_error": "These weren't themselves checked against measurements. In 356 oxide cells both constants were a median 2% above those of a method in VASP, whose static constant erred by about 25% against measured oxides. That one was 1.6 to 1.8 times too high for five of nine films with much La or Zr, and only 0.4 to 0.6 of the four highest measured constants, those of Nb₂O₅, SrTa₂O₆, LaLuO₃ and a bismuth borate.", "electronic_dielectric_constant": 3.91, "static_dielectric_constant": 14.2, "mean_born_charges_e": {"Nb": 6.16, "O": -2.3, "Si": 3.72, "Ti": 5.01}}, "run_times": ["r²SCAN+rVV10 relaxation, perturbation theory with a field and Allen–Feldman sums in our DFT code (96 atoms): 412 s on 16 vCPUs (AMD EPYC)."]}